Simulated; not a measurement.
{"title": "A matched pair for the selective deposition of HfO₂: HfCl₄, with SiH₃(nBu) as the inhibitor, on Cu(111) and on HfO₂", "precursor": "HfCl₄ [hafnium tetrachloride]", "inhibitor": "SiH₃(nBu) [butylsilane]", "series": ["Selective deposition: HfCl₄ [hafnium tetrachloride], after each inhibitor, on two surfaces. The first is bare Cu(111), and the second is amorphous HfO₂ with 6.7 OH per nm²"], "method": "Plane-wave PAW DFT, on periodic slabs. Learned potentials quenched any glass and proposed the poses and paths, and r²SCAN+rVV10 refined the lowest, so it gives the structures, bond lengths and charges. The other functionals' energies are single points on those structures, with hybrids only where the slab has a gap. A lower pose or path may exist, and only a few sorts of first reaction were searched. On a layer those were up to three sorts at what is left of the surface, and one attack on the inhibitor.", "known_errors": "Such calculations failed our test of whether they predict a measured selectivity. A kinetic rule, which we fixed beforehand, turned their energies into a call of growth on one surface, on the other, or with no selectivity. It was right for 22 of 50 published cases (44%), where always saying “no selectivity” is right for 25. Of the 25 selective cases it got 6 and had 3 backwards, and it called 9 of the other 25 selective. Where all the functionals agreed it was right for 19 of 38. On 24 further cases it got 11, as does that same guess. This tests the slabs, the energies and that rule together, and says nothing of any one energy's accuracy. The simpler comparisons of rates that are given here weren't tested themselves, and neither they nor the methods' agreement should be read as a forecast of whether or where a film grows. Each surface is one small, ideal patch, which is taken to stay as it is. A rate is that of the most reactive site that was found, however scarce, so a face with few such sites can seem as reactive as one with many. Steps, grain boundaries, dirt, later reactions, the precursor's decomposition in the gas and the growth of nuclei are left out, so a ratio of first steps' rates isn't a film's selectivity. This method's transition states missed our check against measurements: r²SCAN+rVV10 put 18 of 19, mostly of small molecules on silicon and metals, lower against the gas than experiments do, and was off by 0.38 eV on average (76% of their mean size, or 3.7 decades in a rate at 250 °C), and rev-vdW-DF2 by 0.30 eV (59%). A second check judged r²SCAN+rVV10's mean errors by pass marks that we fixed beforehand. Its measurements are mostly of small molecules, and its desorptions mostly of weakly bound ones, near 200 K. The 55 free-energy barriers to desorption from metals were 22% off, mostly too high, which passes, but is no better than guessing one value for all (rev-vdW-DF2 was 30% off, mostly too low, and misses). Without Au and Ag r²SCAN+rVV10's error is 32%, which would miss. The 31 on bare oxides and graphite were 18% off, which passes (rev-vdW-DF2 was 29% off, and misses). The 20 prefactors of desorption were 1.5 decades off, mostly too high, which only just passes, but is no better than guessing one value for all. The 16 free-energy barriers to a first reaction on metals were 26% off, mostly too low, which misses (rev-vdW-DF2 was 26% off, mostly too low, and misses). The 14 free-energy barriers to a layer's decomposition on metals were 51% off, mostly too high, which misses, and is no better than guessing one value for all (rev-vdW-DF2 was 50% off, and misses). The worst was four times too high, in a perfect layer that left its fragments no free site, and 3 more layers gave no value. The 10 chances that a precursor reacts at a collision were 4.2 decades off, too high in 8, which misses, and is no better than guessing one value for all (rev-vdW-DF2 was 4.0 decades off, too high in 8, and misses). About half of those references are our estimates from the dose that saturates a face, whereas the calculation is for its best site. The 12 chances that H₂ or CH₄ reacts at a collision with a metal were 1.6 decades off, too high in 12, which passes (rev-vdW-DF2 was 1.0 decades off, too high in 10, and passes). The 43 full layers' densities were 27% off, which misses. On metals the outcome was right for 42 of 43 molecules that react on heating, and 18 of 27 that leave whole, which misses. Another 5 of its slowest cases hadn't ended. No rate was checked for a precursor of Mo, Ru or Hf, on a native oxide, or for any precursor on a layer.", "definitions": "Energies are electronic ones, in eV, with no zero-point term. A binding energy, a top and a reaction energy count from the surface and the molecule apart, and are negative where they lie lower. A reaction's top is its highest saddle, or what stands in for one, and its products may lie higher still. Its barrier is that top above the whole molecule's bound state, as it's given. No barrier was searched between that state and the gas or a path's start, so the desorption barrier is taken as the binding's size. A reaction's values are those of the site where its path was followed, and its product may lie lower at another. A table of the fastest reaction's rates takes each method's own fastest at each temperature. But on a layer each reaction's way in from the gas was followed too, and gives the top where it's the harder step. A layer's loss counts from the intact layer, with any co-reactant apart. It's that of one of the better-held molecules, so a weaker one may go sooner, and the last ones later. A method that has no value for it is given r²SCAN+rVV10's in the fates. Those and the uptakes are a freshly dosed layer's, before any co-reactant. A star marks what is bound to the surface, and ·H a molecule or ligand that has taken up a hydrogen.", "rates": {"about": "Rates are by transition-state theory, from each named method's energies on r²SCAN+rVV10's structures, with a value for each temperature. The spread is the range of the methods' logarithms. rev-vdW-DF2 and optB88-vdW are close kin, so their agreement shows little. Gases are ideal, with their translation, rigid rotation, symmetry number and spin. Calculated vibrations are r²SCAN+rVV10's harmonic ones, of the whole molecule and of the surface's light atoms that it engages. A small imaginary one counts as real, and any under 50 cm⁻¹ is raised to that. Vibrations from the clean face are r²SCAN+rVV10's harmonic ones for the same sort of state without the inhibitor, so they leave out any entropy that crowding takes. Estimated vibrations come from a rule of ours, which turns a gas's rigid motions into soft vibrations and is fitted to calculated ones, so their prefactors are only typical ones. On 919 calculated states, most of them outside that fit, it misses the free energy's thermal part by 12% on average (about 13-fold in a rate at 280 °C), and by far more with bulky ligands, so it's shifted to match a like calculated state where there is one. Every site is taken to cover 0.2 nm², to match the calculated one, to ignore its neighbours and to trap each molecule that strikes it while it's empty. Desorption follows from that by detailed balance. “At once” marks a constant over kT/h, about 10¹³ s⁻¹, where this theory fails and no spread is given. A reaction's rate is how fast an unreacted site is converted for good, if that were its only reaction. A product can fall back until its by-product leaves, or until a further step uses it up, which is assumed to take a second. Only the time that a site spends unreacted is counted, so a rate can exceed that step's. A reaction with no barrier, whose product lies below the bound molecule, is taken straight from the gas, with no wait as that molecule, so its rate is an upper limit. An H atom that splits off an arriving molecule on a metal is assumed not to return. The rate includes the wait for a molecule, so it can't exceed the collisions, and methods that all reach that limit may still differ on the barrier. Tunnelling, other conformers and a weakly bound molecule's free gliding are left out, so the spread isn't the whole error. These are single steps on an ideal face, and not rates of growth.", "celsius": [150, 250, 350], "pressures_Pa": {"precursor": 10, "inhibitor": 100}}, "surfaces": {"Cu(111)": {"is": "bare Cu(111)", "work_function_eV": {"r²SCAN+rVV10": 4.93}}, "HfO₂": {"is": "amorphous HfO₂ with 6.7 OH per nm²", "note": "This is one patch of 1.2 nm² of one glass, whose sites differ from each other and from other patches'.", "slab's_band_edges_from_the_vacuum_eV": {"r²SCAN+rVV10": {"highest_filled": -5.69, "lowest_empty": -1.4}, "HSE06-D3(BJ)": {"highest_filled": -6.39, "lowest_empty": -1.07}}}}, "precursor_on_the_clean_surfaces": {"Cu(111)": {"cell": "0.88 nm², 64 atoms before the gas, 4×4 k-points and 510 eV", "whole_molecule": {"held_by": "4 bonds between its Hf and the face's Cu and 3 bonds between its Cl and the face's Cu", "shortest_distances_Å": {"its Hf to the face's Cu": 2.51, "its Cl to the face's Cu": 2.43}, "its_most_stretched_bond": "Hf–Cl, by 8%", "bader_charge_of_the_bound_molecule_e": -0.3, "binding_energy_eV": {"r²SCAN+rVV10": -1.24, "rev-vdW-DF2": -0.72, "optB88-vdW": -0.78, "spread": "0.52 eV (42%)"}, "vibrations": "calculated", "desorption": {"log10_prefactor_per_second_at_250_C": 16.5, "log10_rate_constant_per_second": {"r²SCAN+rVV10": [3.0, 5.6, 7.4], "rev-vdW-DF2": [9.2, 10.6, 11.6], "optB88-vdW": [8.5, 10.1, 11.1], "spread": [6.2, 5.0, 4.2]}}}, "fastest_reaction_by_r²SCAN+rVV10_at_250_C": {"equation": "HfCl₄ → HfCl₃* + Cl*", "doubts": ["Some of these results are doubtful; see the notes after them."], "sort": "scission of its Hf–Cl bond", "lengths_at_its_top_Å": {"Hf–Cl, parting": 2.95}, "bader_charge_of_the_gas's_atoms_at_its_end_e": -0.21, "reaction_energy_eV": {"r²SCAN+rVV10": -1.19, "rev-vdW-DF2": -0.71, "optB88-vdW": -0.77, "spread": "0.48 eV (40%)"}, "vibrations": "calculated", "log10_prefactor_per_second_at_250_C": 12.8, "notes_on_the_results": {"doubts": ["By r²SCAN+rVV10 at 250 °C its product mostly falls back, so its rate rests on the assumed further step, and would be higher if that is quicker, as when its parts move apart on the metal or one of them desorbs."]}}}, "HfO₂": {"cell": "1.19 nm², 105 atoms before the gas, 1×1 k-points and 540 eV", "whole_molecule": {"held_by": "2 bonds between its Hf and the face's O, 1 bond between its Cl and the face's Hf and 2 hydrogen bonds between its Cl and the face's H", "shortest_distances_Å": {"its Hf to the face's O": 2.13, "its Cl to the face's Hf": 2.75, "its Cl to the face's H": 2.24}, "its_most_stretched_bond": "Hf–Cl, by 9%", "bader_charge_of_the_bound_molecule_e": -0.12, "binding_energy_eV": {"r²SCAN+rVV10": -2.85, "rev-vdW-DF2": -2.36, "optB88-vdW": -2.59, "HSE06-D3(BJ)": -3.03, "ωB97M-V": -3.01, "spread": "0.67 eV (24%)"}, "vibrations": "calculated", "desorption": {"log10_prefactor_per_second_at_250_C": 17.6, "log10_rate_constant_per_second": {"r²SCAN+rVV10": [-15.0, -8.7, -4.5], "rev-vdW-DF2": [-9.2, -4.1, -0.6], "optB88-vdW": [-11.9, -6.3, -2.5], "HSE06-D3(BJ)": [-17.2, -10.5, -6.0], "ωB97M-V": [-16.9, -10.3, -5.9], "spread": [8.0, 6.4, 5.4]}}}, "fastest_reaction_by_r²SCAN+rVV10_at_250_C": {"equation": "O–H* + HfCl₄ → O–HfCl₃* + HCl", "sort": "exchange of its Cl with the face's O–H", "lengths_at_its_top_Å": {"O–H, parting": 1.39, "H–Cl, forming": 1.43, "Hf–O, forming": 1.88}, "reaction_energy_with_the_by_product_in_the_gas_eV": {"r²SCAN+rVV10": -1.53, "rev-vdW-DF2": -1.23, "optB88-vdW": -1.38, "HSE06-D3(BJ)": -1.68, "ωB97M-V": -1.65, "spread": "0.45 eV (29%)"}, "desorption_barrier_of_the_by_product_eV": {"r²SCAN+rVV10": 0.39, "rev-vdW-DF2": 0.37, "optB88-vdW": 0.41, "HSE06-D3(BJ)": 0.42, "ωB97M-V": 0.34, "spread": "0.08 eV (21%)"}, "vibrations": "calculated", "log10_prefactor_per_second_at_250_C": 12.5}, "other_reactions": [{"equation": "HfCl₄ → HfCl₃* + Cl*", "r²SCAN+rVV10": {"reaction_energy_eV": -2.65}, "notes_on_the_results": {"doubts": ["At 250 °C its product mostly falls back."]}}]}}, "inhibitor_on_the_clean_surfaces": {"Cu(111)": {"cell": "0.88 nm², 64 atoms before the gas, 4×4 k-points and 510 eV", "whole_molecule": {"held_by": "2 bonds between its Si and the face's Cu and 2 bonds between its H and the face's Cu", "shortest_distances_Å": {"its Si to the face's Cu": 2.36, "its H to the face's Cu": 1.6}, "its_most_stretched_bond": "Si–H, by 14%", "bader_charge_of_the_bound_molecule_e": -0.08, "binding_energy_eV": {"r²SCAN+rVV10": -0.98, "rev-vdW-DF2": -0.52, "optB88-vdW": -0.47, "spread": "0.51 eV (52%)"}, "vibrations": "calculated", "desorption": {"log10_prefactor_per_second_at_250_C": 18.0, "log10_rate_constant_per_second": {"r²SCAN+rVV10": [6.2, 8.5, 10.0], "rev-vdW-DF2": [11.6, 12.9, "at once"], "optB88-vdW": [12.3, "at once", "at once"], "spread": [6.1, null, null]}}}, "fastest_reaction_by_r²SCAN+rVV10_at_250_C": {"equation": "SiH₃(nBu) → SiH₂(nBu)* + H*", "doubts": ["Some of these results are doubtful; see the notes after them."], "sort": "scission of its Si–H bond", "bader_charge_of_the_gas's_atoms_at_its_end_e": -0.29, "reaction_energy_eV": {"r²SCAN+rVV10": -1.54, "rev-vdW-DF2": -0.99, "optB88-vdW": -0.9, "spread": "0.64 eV (42%)"}, "vibrations": "calculated", "notes_on_the_results": {"doubts": ["No barrier was found on the path to its product. By r²SCAN+rVV10 at 250 °C its H could return within a second, so its rate holds only if that H is carried off.", "Its reaction energy is that of a lower form of the product, to which no way was calculated."]}}, "other_reactions": [{"equation": "SiH₃(nBu) → C₄H₁₁Si* + H*, by C–H scission", "doubts": ["Some of these results are doubtful; see the notes after them."], "r²SCAN+rVV10": {"reaction_energy_eV": -0.41}, "notes_on_the_results": {"doubts": ["Its reaction energy is that of a lower form of the product, to which no way was calculated."]}}]}, "HfO₂": {"cell": "1.19 nm², 105 atoms before the gas, 1×1 k-points and 540 eV", "whole_molecule": {"held_by": "no bond or hydrogen bond, going by distances", "shortest_distances_Å": {"its H to the face's Hf": 2.43}, "bader_charge_of_the_bound_molecule_e": 0.0, "binding_energy_eV": {"r²SCAN+rVV10": -0.85, "rev-vdW-DF2": -0.7, "optB88-vdW": -0.96, "HSE06-D3(BJ)": -1.05, "ωB97M-V": -0.94, "spread": "0.35 eV (41%)"}, "vibrations": "calculated", "desorption": {"log10_prefactor_per_second_at_250_C": 17.3, "log10_rate_constant_per_second": {"r²SCAN+rVV10": [8.4, 10.1, 11.3], "rev-vdW-DF2": [10.1, 11.5, 12.4], "optB88-vdW": [7.1, 9.0, 10.3], "HSE06-D3(BJ)": [6.0, 8.1, 9.6], "ωB97M-V": [7.3, 9.3, 10.5], "spread": [3.4, 2.8]}}}, "fastest_reaction_by_r²SCAN+rVV10_at_250_C": {"equation": "O–H* + SiH₃(nBu) → O–SiH₂(nBu)* + H₂", "doubts": ["Some of these results are doubtful; see the notes after them."], "sort": "exchange of its H with the face's O–H", "lengths_at_its_top_Å": {"O–H, parting": 1.1, "Si–H, parting": 1.72, "H–H, forming": 1.17, "Si–O, forming": 1.66}, "reaction_energy_with_the_by_product_in_the_gas_eV": {"r²SCAN+rVV10": -1.33, "rev-vdW-DF2": -1.16, "optB88-vdW": -1.36, "HSE06-D3(BJ)": -1.38, "ωB97M-V": -1.3, "spread": "0.22 eV (17%)"}, "the_same_with_the_product_settled_to_a_lower_form_which_the_rates_do_not_use_eV": {"r²SCAN+rVV10": -1.46, "rev-vdW-DF2": -1.28, "optB88-vdW": -1.54, "HSE06-D3(BJ)": -1.54, "ωB97M-V": -1.51, "spread": "0.26 eV (18%)"}, "desorption_barrier_of_the_by_product_eV": {"r²SCAN+rVV10": 0.08, "rev-vdW-DF2": 0.08, "optB88-vdW": 0.1, "HSE06-D3(BJ)": 0.1, "ωB97M-V": 0.09, "spread": "0.02 eV"}, "vibrations": "calculated", "log10_prefactor_per_second_at_250_C": 10.9, "notes_on_the_results": {"doubts": ["Another proposed path, which might be lower, came to nothing in DFT."]}}, "other_reactions": [{"equation": "SiH₃(nBu) → SiH₂(nBu)* + H*, with one of the face's OH pulled off it and onto the Si in the product's settled form, so that the unit has no bond to the face", "doubts": ["Some of these results are doubtful; see the notes after them."], "r²SCAN+rVV10": {"reaction_energy_eV": -0.22}, "notes_on_the_results": {"doubts": ["At 250 °C its product mostly falls back.", "Its product is a neutral SiC₄H₁₂O with no bond to the face, which could desorb. That wasn't calculated, so its rate isn't that of anything's staying, and leaves out any escape before that product falls back.", "Its reaction energy is that of a lower form of the product, to which no way was calculated."]}}]}}, "inhibitor_layers": {"Cu(111)": {"form": "a layer of SiC₄H₁₁ from SiH₃(nBu), held by Si–Cu bonds (SiH₃(nBu) → SiC₄H₁₁* + ½ H₂)", "molecules_in_the_cell": 9, "molecules_per_nm2": 6.1, "height_Å": 8.2, "bonds_to_the_face": {"Si–Cu": {"for_each_molecule": 3.0, "mean_Å": 2.4}}, "share_of_the_face_hidden_from_above": 1.0, "widest_opening_from_above_Å": 0.0, "widest_opening_with_one_missing_Å": 2.9, "energy_of_adding_the_first_eV": {"r²SCAN+rVV10": -1.2, "rev-vdW-DF2": -0.78, "optB88-vdW": -0.72, "spread": "0.48 eV (40%)"}, "loss_by_heat": {"equation": "SiC₄H₁₁* → C₄H₉* + SiH* + H*", "doubts": ["Some of these results are doubtful; see the notes after them."], "reaction_energy_eV": {"r²SCAN+rVV10": 1.53, "rev-vdW-DF2": 1.49, "optB88-vdW": 1.67, "spread": "0.18 eV (12%)"}, "vibrations": "calculated and estimated", "log10_rate_of_crossing_its_top_per_molecule_per_second": {"r²SCAN+rVV10": [-13.7, -8.6, -5.2], "rev-vdW-DF2": [-11.2, -6.6, -3.5], "optB88-vdW": [-11.5, -6.8, -3.7], "spread": [2.5, 2.0, 1.7]}, "notes_on_the_results": {"doubts": ["By r²SCAN+rVV10 at 250 °C its product mostly falls back, so its rate of crossing is an upper limit on its decomposing by this path.", "A stretch of its way has no located saddle, and a higher one may lie there.", "Bonds other than its own changed too, and the energies include that.", "In SiC₄H₁₁* → C₄H₉* + SiH* + H* nothing was followed to the gas. Its products lie where the path ended, which may be far above their lowest places. So the molecule may decompose nearly as fast as it crosses that top.", "At the top of SiC₄H₁₁* → C₄H₉* + SiH* + H* one of the face's Cu atoms is pulled 2.1 Å out of it. The top's energy includes that, so it isn't the reaction's on a flat face."]}}, "notes_on_the_results": {"doubts": ["With one more molecule, other bonds changed as DFT relaxed it, so a denser layer of further products may form."]}}, "HfO₂": {"form": "a layer of SiC₄H₁₁ from SiH₃(nBu), held by Si–O bonds, in place of some of the face's H (SiH₃(nBu) + H* → SiC₄H₁₁* + H₂)", "molecules_in_the_cell": 5, "molecules_per_nm2": 4.2, "height_Å": 6.0, "bonds_to_the_face": {"Si–O": {"for_each_molecule": 1.0, "mean_Å": 1.65}}, "share_of_the_face_hidden_from_above": 0.97, "widest_opening_from_above_Å": 1.0, "widest_opening_with_one_missing_Å": 1.7, "face's_protons_left_in_the_cell": {"O–H": 3}, "energy_of_adding_the_first_eV": {"r²SCAN+rVV10": -1.6, "rev-vdW-DF2": -1.43, "optB88-vdW": -1.68, "HSE06-D3(BJ)": -1.64, "ωB97M-V": -1.64, "spread": "0.25 eV (16%)"}, "notes_on_the_results": {"doubts": ["By r²SCAN+rVV10 this form wouldn't be taken up in 100 s at 100 Pa and then stay for a second, between 100 and 300 °C, so the layer may not form."]}}}, "precursor_on_a_full_layer": {"Cu(111)": {"cell": "1.48 nm², with 252 atoms in the slab and its layer, 2×2 k-points and a cutoff of 510 eV", "whole_molecule": {"held_by": "no bond or hydrogen bond, going by distances", "shortest_distances_Å": {"its Hf to an inhibitor's H": 2.88}, "height_of_its_Hf_above_the_undisturbed_layer's_highest_heavy_atom_Å": 3.7, "bader_charge_of_the_bound_molecule_e": 0.0, "binding_energy_eV": {"r²SCAN+rVV10": -0.3, "rev-vdW-DF2": -0.3, "optB88-vdW": -0.45, "spread": "0.15 eV (50%)"}, "vibrations": "estimated", "desorption": {"log10_rate_constant_per_second": {"r²SCAN+rVV10": ["at once", "at once", "at once"], "rev-vdW-DF2": ["at once", "at once", "at once"], "optB88-vdW": [12.5, "at once", "at once"]}}}}, "HfO₂": "It wasn't calculated, since this layer isn't shown to stay at any of these temperatures, by any of the methods."}, "precursor_on_a_layer_with_one_molecule_missing": {"Cu(111)": {"cell": "1.48 nm², with 236 atoms in the slab and its layer, 2×2 k-points and a cutoff of 510 eV", "not_searched": ["The products of scission of its Hf–Cl bond didn't keep their bonds as DFT relaxed them."], "whole_molecule": {"held_by": "no bond or hydrogen bond, going by distances", "shortest_distances_Å": {"its Hf to an inhibitor's H": 3.31}, "height_of_its_Hf_above_the_undisturbed_layer's_highest_heavy_atom_Å": 1.4, "bader_charge_of_the_bound_molecule_e": 0.01, "binding_energy_eV": {"r²SCAN+rVV10": -0.48, "rev-vdW-DF2": -0.4, "optB88-vdW": -0.65, "spread": "0.25 eV (52%)"}, "vibrations": "estimated", "desorption": {"log10_prefactor_per_second_at_250_C": 16.5, "log10_rate_constant_per_second": {"r²SCAN+rVV10": [12.1, 13.0, "at once"], "rev-vdW-DF2": ["at once", "at once", "at once"], "optB88-vdW": [10.1, 11.3, 12.1]}}}}, "HfO₂": "It wasn't calculated, since this layer isn't shown to stay at any of these temperatures, by any of the methods."}, "comparison": {"about": "These are calculated steps on ideal slabs, and no forecast of whether or where a film grows, even where the methods agree. A rule that we built on such steps called 22 of 50 published cases of selective deposition rightly (44%), where always saying “no selectivity” gets 25. What follows comes from the same states as the rates above. The precursor's uptake is how often an empty site gains it for at least a second. Where the bound molecule stays that long, every collision is assumed to count, less any that a calculated saddle before that state turns back. Otherwise it's the collisions times the chance of its likeliest reaction that leaves its central atom there. It has a range where a product can fall back or carry that atom off, or where the whole molecule, if it ignored its neighbours, would fill most sites but leaves within a second, as the further step that uses that state up takes a second or no time. Where r²SCAN+rVV10 has a by-product leave within that second, its calculated exit is the further step, and gives no range. By our own criterion the inhibitor stays where a lone molecule takes the layer's form within 100 s at 100 Pa, and then can't return to the gas within a second. A form that loses an H to a metal, or an acidic one to a bare metallic nitride's N or a metal's adsorbed O (whose hop to the metal is assumed), stays instead unless it's over 0.2 eV uphill in free energy, with that H adsorbed or gone as H₂ at 0.1 Pa, and always where we lack the H's energy. The layer is then taken to be complete, unless heat removes one of its molecules, or takes one over the top of a scission on a metal (other than a β hydrogen's), within a second, which may only thin it, and the precursor then has no rate. Nor has it where a form that wouldn't last crosses such a top, or loses one of two fragments other than H, sooner than it returns to the gas. Otherwise, where no form stays the surface is taken to be clean, though a few molecules may still break there, and where only another form does, whose layer wasn't calculated, the precursor has no rate. A layer is full by our own cut-off on what a further molecule gains, and a missing molecule's site is as it was before the inhibitor came. Further bonds, cross-links and reactions of a molecule's leftover ligands are left out, and only a few sorts of loss were searched. A form that has given off a by-product is assumed not to return, though on a hydroxylated oxide it might, by taking a neighbouring OH's proton.", "the_inhibitor's_fate": {"Cu(111)": {"r²SCAN+rVV10": ["stays", "stays", "stays"], "rev-vdW-DF2": ["stays", "stays", "stays but may not fill its layer"], "optB88-vdW": ["stays", "stays", "stays but may not fill its layer"]}, "HfO₂": {"r²SCAN+rVV10": ["reacts too slowly to stay", "reacts too slowly to stay", "reacts too slowly to stay"], "rev-vdW-DF2": ["reacts too slowly to stay", "reacts too slowly to stay", "reacts too slowly to stay"], "optB88-vdW": ["reacts too slowly to stay", "reacts too slowly to stay", "reacts too slowly to stay"], "HSE06-D3(BJ)": ["reacts too slowly to stay", "reacts too slowly to stay", "reacts too slowly to stay"], "ωB97M-V": ["reacts too slowly to stay", "reacts too slowly to stay", "reacts too slowly to stay"]}}, "log10_of_the_precursor's_uptake_on_Cu(111)_over_that_on_HfO₂": {"without the inhibitor": {"r²SCAN+rVV10": ["-3.0 to 0.0", "-5.5 to 0.0", "-7.2 to 0.0"], "rev-vdW-DF2": ["-8.8 to 0.0", "-10.2 to 0.0", "-11.1 to -0.1"], "optB88-vdW": ["-8.1 to 0.0", "-9.6 to 0.0", "-10.6 to 0.0"], "spread": [5.8, 4.7, 3.9]}}, "at_250_C": {"the inhibitor": "By r²SCAN+rVV10, on Cu(111) the inhibitor stays, and on HfO₂ it reacts too slowly to stay. On Cu(111) the layer's form lasts only if the H that it loses is carried off. On Cu(111) each of its molecules keeps a reactive group on its Si, whose further reactions are left out. On Cu(111) no rate is given for the layer's loss by H₂O. On HfO₂ the inhibitor would react in about 10^3.6 s, so a longer dose or a slightly lower barrier would leave some of it.", "without the inhibitor": "By r²SCAN+rVV10, on Cu(111) the precursor is taken up by reacting (HfCl₄ → HfCl₃* + Cl*), at about 10^-1 s⁻¹, or at about 10^4 s⁻¹ if that product, which can fall back, is used up at once. On HfO₂ the precursor binds by 2.8 eV and stays, and is assumed to be taken up at every collision, which is an upper limit, as any barrier on its way in is left out. Its calculated uptake is left undecided between the two by all 3 methods."}}, "run_times": {"about": "Measured hours of all the calculations that this pair draws on, most of which other records share. A card is a GPU.", "programs": ["dft", "dft", "PET-MAD-S 1.6.0", "dft-python", "simple-dftd3 1.7"], "r²SCAN+rVV10": {"core_hours": 1232.05}, "rev-vdW-DF2": {"core_hours": 229.2}, "optB88-vdW": {"core_hours": 198.3}, "HSE06-D3(BJ)": {"core_hours": 106.92, "card_hours": 0.06}, "ωB97M-V": {"core_hours": 383.35, "card_hours": 0.16}, "searches, and other runs": {"core_hours": 766.36, "card_hours": 0.23}}}